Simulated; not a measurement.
{"formula": "C8H8Br2N2OSTe", "space_group": "P-1", "property": "Bader charges", "method": {"name": "r²SCAN+rVV10, with Bader's analysis of the density", "program": "our DFT code", "known_error": "In our tests on over 100 crystals, our DFT code's and VASP's mean charges of an element differed by 0.01 e in the median, and by about 0.3 e at most, in perchlorates, where our DFT code's match a calculation with all the electrons."}, "notes": ["Sites are numbered by element in the order of the structure's list, and are given only where an element's atoms differ by 0.05 e or more.", "A Bader charge is not an oxidation state: in a salt it's usually smaller, and in an alloy it also counts how the atoms share the space.", "Our own script averages the atoms' charges, and gives any maximum of the density on a bond between two like atoms of a non-metal or metalloid to those atoms.", "The values leave out spin–orbit coupling."], "caution": "The crystal's structure or ground state is in some doubt; see the notes after the results.", "structure": {"cell": {"a": 6.798, "b": 8.319, "c": 11.778, "alpha": 100.67, "beta": 104.87, "gamma": 109.59}, "sites": [["C", "2i", 0.0953, 0.2676, 0.3933], ["C", "2i", 0.0944, 0.342, 0.2941], ["C", "2i", 0.1962, 0.3753, 0.5118], ["C", "2i", 0.1922, 0.5217, 0.3146], ["C", "2i", 0.2092, 0.1261, 0.9008], ["C", "2i", 0.2989, 0.6426, 0.4364], ["C", "2i", 0.3027, 0.5659, 0.5406], ["C", "2i", 0.387, 0.6835, 0.927], ["H", "2i", 0.0154, 0.2537, 0.2008], ["H", "2i", 0.015, 0.1241, 0.374], ["H", "2i", 0.0324, 0.046, 0.8774], ["H", "2i", 0.228, 0.2457, 0.8714], ["H", "2i", 0.2935, 0.0521, 0.861], ["H", "2i", 0.2871, 0.627, 0.8297], ["H", "2i", 0.3364, 0.7787, 0.9761], ["H", "2i", 0.3827, 0.5775, 0.9699], ["O", "2i", 0.3287, 0.0316, 0.1015], ["N", "2i", 0.3941, 0.8174, 0.4639], ["N", "2i", 0.4015, 0.6757, 0.6527], ["Te", "2i", 0.4785, 0.0729, 0.3534], ["S", "2i", 0.3338, 0.1985, 0.0655], ["Br", "2i", 0.1846, 0.6126, 0.1782], ["Br", "2i", 0.1974, 0.273, 0.6423]], "relaxed_in": "r²SCAN+rVV10", "starting_structure": "a measured one from the Crystallography Open Database"}, "values": {"mean_charges_e": {"C": 0.09, "H": 0.08, "O": -1.34, "N": -1.28, "Te": 1.36, "S": 1.29, "Br": -0.07}, "charges_of_unlike_sites_e": {"C1": 0.02, "C2": 0.04, "C3": -0.11, "C4": -0.09, "C5": -0.22, "C6": 0.65, "C7": 0.67, "C8": -0.22, "H1": 0.08, "H2": 0.08, "H3": 0.09, "H4": 0.06, "H5": 0.07, "H6": 0.11, "H7": 0.1, "H8": 0.04}, "mean_basin_volumes_Å3": {"C": 9.6, "H": 6.2, "O": 17.6, "N": 15.1, "Te": 29.1, "S": 16.8, "Br": 34.5}}, "ground_state": {"method": "r²SCAN+rVV10", "program": "our DFT code", "energy_above_hull_meV_per_atom": 396, "magnetic_order": "none"}, "notes_on_the_results": {"notes": ["The remaining notes are on the crystal's structure and ground state.", "In our tests on crystals of molecules, so narrow a gap in r²SCAN+rVV10 was typically 25 to 40% narrower than HSE06's, which may itself be too narrow."]}, "run_times": {"this_property": ["Our DFT code, r²SCAN+rVV10 single point with Bader charges (46 atoms, 80 k-points): 49 s on 16 vCPUs (AMD EPYC)."]}}